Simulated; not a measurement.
{"formula": "SrAl2", "space_group": "Fd-3m", "property": "surface energy and work function", "of": {"face": "(1 1 1)", "termination": "half a plane of Al, with Sr at 0.60 Å beneath it as cut"}, "method": {"name": "r²SCAN on a slab", "program": "dft", "known_error": "In our r²SCAN tests, work functions were 0.2 eV too low on average and up to 0.7 (37 faces of 16 crystals), and five elements' mean surface energies within 21% of measurement; compounds' are untested."}, "notes": ["The surface stress is rough: in our test on one face of a metal, it went from 0.8 to 1.9 N/m with the mesh and the thickness.", "The cut leaves half of one plane on each side, and a face that ends in a whole plane can have very different values.", "The cut breaks 30.4 Sr–Al (3.43 Å), 10.1 Al–Al (2.92 Å) and 10.1 Sr–Sr (3.58 Å) bonds per nm², for the two new faces together.", "The slab is bare and stoichiometric. A learned potential (PET-OMat) chose its cut and starting positions, from which r²SCAN relaxed it. A reconstruction may have been missed, and no other thickness was tried.", "The remaining notes are on the crystal's structure and ground state.", "A real form can lie above another if it is made at high pressure or temperature. DFT can also misrank two forms, as r²SCAN puts rutile above anatase, and hcp Co above bcc."], "caution": "The crystal's structure or ground state is in some doubt; see the notes after the results.", "values": {"surface_energy_J_per_m2": 0.79, "work_function_eV": 2.22, "tensile_surface_stress_averaged_over_directions_N_per_m": 0.9, "outer_atoms_move_out_from_slab_middle_A": {"Al": -0.47}}, "structure": {"origin_choice": 2, "cell": {"a": 8.262}, "sites": [["Sr", "8a", 0.125, 0.125, 0.125], ["Al", "16d", 0.5, 0.5, 0.5]], "relaxed_in": "r²SCAN", "starting_structure": "a calculated one from the Materials Project", "slab": {"atoms": 36, "thickness_A": 14.3, "surface_cell": {"a": 5.84, "b": 10.12, "gamma": 90.0}}}, "ground_state": {"method": "r²SCAN", "program": "dft", "energy_above_hull_meV_per_atom": 16, "magnetic_order": "none"}, "notes_on_the_results": {"notes": ["Another cut of this face gives 0.85 J/m², as the mean of its two sides.", "The remaining notes are on the crystal's structure and ground state.", "The crystal lies 16 meV per atom above another structure of this formula, one from the Materials Project in space group Imma."]}, "run_times": {"this_property": ["The learned potential PET-OMat, first guess at the structure, which DFT may not use (6 atoms): 11 s on 4 vCPUs (AMD EPYC).", "The learned potential PET-OMat, screening and relaxations of candidate slabs, 4 runs (at most 112 atoms): from 38 s (1 face) to 3.0 min (7 faces) on 16 vCPUs (AMD EPYC), summing to 5.5 min.", "r²SCAN relaxation in a fixed cell, 7 runs (cell with vacuum): from 13 s (18 atoms, 49 k-points, 4 steps) to 63 s (48 atoms, 28 k-points, 5 steps) on 16 vCPUs (AMD EPYC), summing to 4.1 min.", "r²SCAN single point, 10 runs: from 12 s (18 atoms, 100 k-points, cell with vacuum) to 54 s (48 atoms, 50 k-points, cell with vacuum) on 16 vCPUs (AMD EPYC), summing to 5.1 min.", "r²SCAN single point, 3 runs (6 atoms): from 27 s (1,400 k-points) to 47 s (1,610 k-points) on 4 vCPUs (AMD EPYC), summing to 1.7 min.", "Together these used 4.0 vCPU-hours.", "These runs were for 7 cuts of its faces together."]}}